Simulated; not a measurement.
{"formula": "HfZr2NiPd3As4", "space_group": "Pm", "property": "electric field gradients and quadrupole couplings", "method": {"name": "r²SCAN", "program": "our DFT code", "known_error": "In our tests on 74 crystals, 83 quadrupole couplings of various elements lay typically 10% from the measured ones, and within 25% four times in five, though small ones can be far off."}, "notes": ["The gradients are for atoms at rest. Vzz is the tensor's principal value of largest size. A coupling is the size of eQVzz/h, for the isotope's tabulated quadrupole moment Q (Stone, IAEA, INDC(NDS)-0833, 2021). A site's number counts its element's sites in the structure's order.", "Spin–orbit coupling is left out, which can move the gradients at and beside Hf. In our tests it moved some heavy elements' by next to nothing, and Bi's in Bi₂Se₃ by over half.", "The gradient at Ni is less sure than the known error says. In our repeats of gradients over 0.3 × 10²¹ V/m² that passed our other checks, our DFT code's and VASP's sizes differed by over a quarter at 17 of 48 sites of Ni and 12 of 44 of Ir, against 4% of all others."], "caution": "Some of these results are doubtful; see the notes after them.", "structure": {"cell": {"a": 6.599, "b": 3.886, "c": 7.593, "beta": 90.32}, "sites": [["Hf", "1a", 0, 0, 0], ["Zr", "1b", 0.0739, 0.5, 0.6212], ["Zr", "1b", 0.5694, 0.5, 0.4896], ["Ni", "1a", 0.9058, 0, 0.3648], ["Pd", "1a", 0.3897, 0, 0.7536], ["Pd", "1b", 0.1625, 0.5, 0.2478], ["Pd", "1b", 0.6904, 0.5, 0.8779], ["As", "1a", 0.2878, 0, 0.4278], ["As", "1a", 0.7893, 0, 0.6702], ["As", "1b", 0.287, 0.5, 0.9389], ["As", "1b", 0.7748, 0.5, 0.1971]], "relaxed_in": "r²SCAN", "starting_structure": "a calculated one from the Open Quantum Materials Database"}, "values": {"sites": {"Hf": {"Vzz_1e21_V_per_m2": 11.5, "asymmetry": 0.53, "isotope": "177Hf", "quadrupole_coupling_size_MHz": 936, "highest_NQR_line_MHz": 195}, "Zr1": {"Vzz_1e21_V_per_m2": -2.44, "asymmetry": 0.06, "isotope": "91Zr", "quadrupole_coupling_size_MHz": 10.4, "highest_NQR_line_MHz": 3.12}, "Zr2": {"Vzz_1e21_V_per_m2": -2.69, "asymmetry": 0.45, "isotope": "91Zr", "quadrupole_coupling_size_MHz": 11.4, "highest_NQR_line_MHz": 3.31}, "Ni": {"Vzz_1e21_V_per_m2": 4.26, "asymmetry": 0.26, "isotope": "61Ni", "quadrupole_coupling_size_MHz": 16.7, "highest_NQR_line_MHz": 8.43}, "Pd1": {"Vzz_1e21_V_per_m2": null}, "Pd2": {"Vzz_1e21_V_per_m2": null}, "Pd3": {"Vzz_1e21_V_per_m2": null}, "As1": {"Vzz_1e21_V_per_m2": 12.4, "asymmetry": 0.19, "Vzz_axis": "towards a neighbouring Pd", "isotope": "75As", "quadrupole_coupling_size_MHz": 93.1, "highest_NQR_line_MHz": 46.8}, "As2": {"Vzz_1e21_V_per_m2": 7.98, "asymmetry": 0.15, "Vzz_axis": "towards a neighbouring Ni", "isotope": "75As", "quadrupole_coupling_size_MHz": 60.0, "highest_NQR_line_MHz": 30.1}, "As3": {"Vzz_1e21_V_per_m2": 2.96, "asymmetry": 0.32, "Vzz_axis": "towards a neighbouring Pd", "isotope": "75As", "quadrupole_coupling_size_MHz": 22.3, "highest_NQR_line_MHz": 11.3}, "As4": {"Vzz_1e21_V_per_m2": -13.1, "asymmetry": 0.85, "Vzz_axis": "towards a neighbouring Zr", "isotope": "75As", "quadrupole_coupling_size_MHz": 98.3, "highest_NQR_line_MHz": 54.8}}}, "ground_state": {"method": "r²SCAN", "program": "our DFT code", "energy_above_hull_meV_per_atom": 18, "magnetic_order": "none"}, "notes_on_the_results": {"notes": ["In 10²¹ V/m², Vzz comes out as +2.53 (asymmetry 0.65) at Pd1, −3.75 (asymmetry 0.10) at Pd2 and −4.13 (asymmetry 0.60) at Pd3. That isn't given as a value, since it's what is left of large parts that cancel, on which our codes have disagreed.", "By Löwdin's projections, As1's p orbital along the axis of Vzz holds 1.20 electrons, and the two across it 1.32 each on average; As2's p orbital along the axis of Vzz holds 1.27 electrons, and the two across it 1.31 each on average; As4's p orbital along the axis of Vzz holds 1.34 electrons, and the two across it 1.23 each on average. These counts move charge from anions to cations, so they compare only between sites with like neighbours, and to about 0.03 electron. In our tests an imbalance of under 0.2 electron followed the gradient poorly.", "At Hf, Zr1, Zr2 and Ni, a coarser mesh of k-points may change the gradient by up to a quarter, or by 0.04 × 10²¹ V/m² where it is small.", "Where the asymmetry is near 1, Vzz's sign and axis say little."]}, "run_times": {"this_property": ["Our DFT code, r²SCAN single point with electric field gradients, 2 runs (11 atoms): 30 s (450 k-points) and 59 s (924 k-points) on 16 vCPUs (AMD EPYC).", "Our DFT code, r²SCAN single point (11 atoms, 450 k-points): 47 s on 16 vCPUs (AMD EPYC).", "Together these used 36 vCPU-minutes."]}}